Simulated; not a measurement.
{"guest": "Cl", "face": "PtSi(011)", "about": "Cl in place of Pt, from the face inwards. That bears on whether it gathers at the face of a growing film of PtSi, or is buried in it. The face was cut from the crystal with a = 5.66, b = 3.63, c = 5.97 Å, with Si outermost.", "method": "Plane-wave PAW DFT in VASP 6.6.1, with its usual datasets at 450 eV. rev-vdW-DF2 made the structures, from the proposals of the learned potential PET-MAD. RPBE, BEEF-vdW and r²SCAN+rVV10 are single points on those, with all lengths scaled to each one's own lattice. The face is an ideal one, in a small cell with no other defect, and energies are electronic unless they say otherwise. The slab is Pt32Si32, 11.3 Å thick with its lowest 20 atoms held, in a cell of 0.79 nm² by 24.9 Å. Its k-mesh is 3×3 for structures and 4×4 shifted for energies, which are extrapolated from a Gaussian smearing of 0.2 eV, and have a dipole correction. The slab's runs have no spin, and each state was tested for a magnet from one start in rev-vdW-DF2. As the clean slab relaxed, an atom moved by 0.34 Å from the ideal cut. Against rev-vdW-DF2's, lengths are +0.7% in RPBE, +0.5% in BEEF-vdW, -0.5% in r²SCAN+rVV10. The guest is counted from HCl less ½ H2, in the gas, and the atom that it replaces from solid Pt, which needn't be in equilibrium with this compound.", "search": "One Pt atom was replaced in each of 2 of its planes. At each site, PET-MAD relaxed 32 starts up to 1.5 Å off the site, and DFT the lowest one or two that stayed within 2.4 Å of it and left the other atoms on theirs. Any structure in which whole planes of the film had slid was set aside, even if lower, since these values are for the unfaulted film. The guest may be lower between the atoms, on top of the face, or where a neighbour has filled the site, none of which is sought here, and nor is any barrier.", "known_errors": ["Our check against measurements, mostly quoted ones, had only lone atoms in pure metals, with no halogen and only two on a lattice site. It added the interstitials' zero-point energies. For the deepest H's energy against the enthalpy of solution in the bulk, in 14 cases (H), rev-vdW-DF2 was off by a mean 0.11 eV (24% of their mean size), and by 21% in the changes between them, which met our mark. The first figure is 42% in RPBE, 52% in BEEF-vdW and 23% in r²SCAN+rVV10. For the face's state against the deepest, beside the enthalpy of segregation, in 15 cases (C, S, Si and H), rev-vdW-DF2 was off by a mean 0.29 eV (23% of their mean size), and by 56% in the changes between them, which missed our mark. The first figure is 25% in RPBE, 25% in BEEF-vdW and 30% in r²SCAN+rVV10. Those on a lattice site were off by 0.70 eV (50%) and 0.75 eV (79%), against measurements that we had marked beforehand as weak.", "In random samples, the differences between a case's states and tops moved by a mean 0.01 eV (1% of their mean size) and at most 0.10 eV, in 174 cases, with two more k-points each way in rev-vdW-DF2. Lone atoms' formation energies then moved by a mean 0.01 eV (1% of their mean size) and at most 0.14 eV, in 171 cases. The Bader charges' grid wasn't tested.", "Our DFT code, a second code with its own datasets, differed on the energies between states and tops by a mean 0.02 eV (1% of their mean size) and at most 0.14 eV, in 122 cases, and in r²SCAN+rVV10 by a mean 0.02 eV (1% of their mean size) and at most 0.15 eV, in 122 cases. It didn't repeat the formation energies.", "On lattice sites, a larger slab moved those differences in rev-vdW-DF2 by a mean 0.11 eV (13% of their mean size) and at most 0.53 eV, in 18 cases, and the formation energies by a mean 0.09 eV (5% of their mean size) and at most 0.59 eV, in 20 cases.", "Between the atoms, a larger slab moved those differences in rev-vdW-DF2 by a mean 0.08 eV (4% of their mean size) and at most 0.37 eV, in 9 cases, and the formation energies by a mean 0.05 eV (4% of their mean size) and at most 0.20 eV, in 9 cases.", "With three times the starts, on the same potential, 1 of 119 states and 1 of 15 tops were new or over 0.05 eV lower."], "sites": [{"site_under_the_outermost_atoms_Å": 1.0, "outcome": "No minimum was found with the guest on that site. DFT's starts ended 2 with the guest over 2.4 Å from the site."}, {"site_under_the_outermost_atoms_Å": 4.0, "the_guest_lies": "beside or over the vacancy, rather than in it", "formation_energy_eV": {"rev-vdW-DF2": 4.42, "RPBE": 4.92, "BEEF-vdW": 4.59, "r²SCAN+rVV10": 4.92, "range": "0.50 eV, 11% of their mean size", "signs": "agree"}, "in_rev-vdW-DF2": {"move_off_the_site_Å": 0.84, "height_over_the_clean_face's_outermost_atoms_Å": -4.5, "nearest_neighbours_Å": {"Si": [2.18, 2.26]}, "bader_charge_e": -0.84, "largest_move_of_a_film_atom_Å": 0.77, "it_and_its_neighbours_Å": "Cl 0.00 0.00 -4.50; Si 0.19 0.77 -6.53; Si 0.21 -2.16 -5.12"}}], "doubts": ["Some of these results are doubtful; see the notes after them."], "notes_on_the_results": {"doubts": ["The state at 4.0 Å isn't the lowest that was found. A structure with one of the film's atoms moved by over 1.5 Å lies 0.59 eV lower, in rev-vdW-DF2 on the structures' mesh, and such structures weren't sought for themselves."]}, "run_times": ["rev-vdW-DF2 single points on a crystal at several volumes in VASP, 2 runs (1 to 8 atoms): 353 to 790 s each on 16 vCPUs (AMD EPYC, Intel Xeon).", "RPBE single points on a crystal at several volumes in VASP, 2 runs (1 to 8 atoms): 21 to 208 s each on 16 vCPUs (AMD EPYC).", "BEEF-vdW single points on a crystal at several volumes in VASP, 2 runs (1 to 8 atoms): 467 to 862 s each on 16 vCPUs (AMD EPYC).", "r²SCAN+rVV10 single points on a crystal at several volumes in VASP, 2 runs (1 to 8 atoms): 132 to 845 s each on 16 vCPUs (AMD EPYC).", "a search with the learned potential PET-MAD, 3 runs (64 atoms): 54 to 73 s each on 16 vCPUs (AMD EPYC, Intel Xeon).", "rev-vdW-DF2 relaxation of a slab in VASP, with the learned potential PET-MAD choosing the steps, 7 runs (64 atoms): 631 to 2,842 s each on 16 vCPUs (AMD EPYC).", "rev-vdW-DF2 single point on a slab in VASP, with Bader's charges by critic2, 2 runs (64 atoms): 338 to 377 s each on 16 vCPUs (AMD EPYC, Intel Xeon).", "RPBE, BEEF-vdW and r²SCAN+rVV10 single points on a slab in VASP, 2 runs (64 atoms): 1,931 to 3,591 s each on 16 vCPUs (AMD EPYC, Intel Xeon).", "rev-vdW-DF2 test for spin in VASP, 2 runs (64 atoms): 1,245 to 2,154 s each on 16 vCPUs (AMD EPYC).", "rev-vdW-DF2 relaxation of a molecule, and its single points in four functionals, in VASP, 2 runs (2 atoms): 132 to 182 s each on 16 vCPUs (AMD EPYC)."]}